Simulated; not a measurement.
{"formula": "Ti11Rh9Pt4", "space_group": "Cmmm", "property": "magnetic ground state among collinear orders", "method": {"name": "r²SCAN", "program": "dft", "known_error": "On metals with no moment on V to Ni or in an f shell in our tests, it told rightly whether a magnet has a net moment or is an antiferromagnet in 4 of 7, gave moments to 7 of 18 that have no magnetic order, and made weak magnets' moments several times too large. Its competing phases and elements may have used any of our builds. Put on one zero, their energies agreed within 0.13 meV per atom in nine of ten, but about one magnetic run in fifty ended in another state."}, "notes": ["The moments are spins alone, and a site's is that within a sphere whose radius is about 0.4 of its atom's shortest bond.", "A label such as Ti1 counts that element's sites, in the structure's order.", "The values with spin–orbit coupling rest on a further run, with no atom moved and the spins started along c. All the others leave it out.", "r²SCAN can give a metal moments that are too large, or that the real one lacks, and can choose the wrong order."], "caution": "Some of these results are doubtful; see the notes after them.", "structure": {"cell": {"a": 13.369, "b": 18.21, "c": 2.951}, "sites": [["Ti", "2a", 0, 0, 0], ["Ti", "4g", 0.1986, 0, 0], ["Ti", "4i", 0, 0.1918, 0], ["Ti", "4i", 0, 0.3779, 0], ["Ti", "8p", 0.2378, 0.1793, 0], ["Rh", "2c", 0.5, 0, 0.5], ["Rh", "8q", 0.1089, 0.1041, 0.5], ["Rh", "8q", 0.1084, 0.2755, 0.5], ["Pt", "8q", 0.1707, 0.4231, 0.5]], "relaxed_in": "r²SCAN", "starting_structure": "a calculated one from the Alexandria database"}, "values": {"magnetic_order": "ferrimagnetic", "kind_of_order_is_decided_in_this_method": false, "net_moment_μB_per_formula_unit": 1.33, "magnetisation_T": 0.043, "site_moments_μB": {"Ti1": -0.59, "Ti2": -0.19, "Ti3": 0.04, "Ti5": 0.47}, "spin_polarisation_at_fermi_level_percent": -7, "with_spin_orbit": {"sizes_of_spin_moments_μB": {"Ti": {"from": 0.01, "to": 0.59}}, "net_spin_moment_μB_per_formula_unit": 1.39}, "without_it_on_the_same_k_points": {"sizes_of_spin_moments_μB": {"Ti": {"from": 0.01, "to": 0.59}}, "net_spin_moment_μB_per_formula_unit": 1.41}, "list_of_orders": [{"order": "the ground state's order (spins opposed in none of the Ti1–Ti1 pairs at 2.95 Å, none of the Ti5–Ti5 pairs at 2.95 Å and all of the Ti2–Ti5 pairs at 3.31 Å)", "energy_meV_per_magnetic_atom": 0}, {"order": "spins opposed in all of the Ti1–Ti1 pairs at 2.95 Å, all of the Ti5–Ti5 pairs at 2.95 Å and all of the Ti2–Ti5 pairs at 3.31 Å", "energy_meV_per_magnetic_atom": 3.5}, {"order": "spins opposed in none of the Ti1–Ti1 pairs at 2.95 Å, none of the Ti5–Ti5 pairs at 2.95 Å and half of the Ti2–Ti5 pairs at 3.31 Å", "energy_meV_per_magnetic_atom": 4.2}]}, "ground_state": {"method": "r²SCAN", "program": "dft", "energy_above_hull_meV_per_atom": 54}, "notes_on_the_results": {"notes": ["By their coarse meshes of k-points, the list's energies can be several meV off.", "The polarisation is averaged over about 0.1 eV, and is negative since it favours the minority spin.", "The magnetic order is undecided, since the lowest states are too close to rank with confidence. One of them has a net moment of 2.3 μB per formula unit, and the values are for another. Spins are parallel out to 3.93 Å, and opposed in all of the Ti1–Ti5 pairs at 4.56 Å and in all at 5.43 Å. That leaves out the Ti atoms with smaller moments.", "This is the lowest state found from 14 collinear starts. The list's distances and energies, per magnetic atom, are from rougher runs with fewer k-points, on the structure relaxed from parallel spins. With the two compared states relaxed and with the full k-points, this state lies 6.5 meV per magnetic atom below parallel spins. The list leaves out further states, from +5.1 up. The atoms that count as magnetic here are 5/11 of the Ti."]}}